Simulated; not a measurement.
{"formula": "La2ZnGa10", "space_group": "I4/mmm", "property": "surface energy and work function", "of": {"face": "(0 0 1)", "terminations": ["half a plane of La, with Ga at 1.31 Å beneath it as cut", "half a plane of La, with Ga at 1.14 Å beneath it as cut"]}, "method": {"name": "r²SCAN on a slab", "program": "dft", "known_error": "In our r²SCAN tests, work functions were 0.2 eV too low on average and up to 0.7 (37 faces of 16 crystals), and five elements' mean surface energies within 21% of measurement; compounds' are untested."}, "notes": ["The surface stress is rough: in our test on one face of a metal, it went from 0.8 to 1.9 N/m with the mesh and the thickness.", "The cut leaves half of one plane on each side, and a face that ends in a whole plane can have very different values.", "The cut breaks 39.0 La–Ga (3.30 to 3.46 Å) and 4.9 Ga–Ga (2.45 Å) bonds per nm², for the two new faces together.", "The slab's two sides differ, so its energy and stress are their means, and any pair of numbers is in the order of the terminations.", "The slab is bare and stoichiometric. A learned potential (PET-OMat) chose its cut and starting positions, from which r²SCAN relaxed it, with its middle held. A reconstruction may have been missed, and no other thickness was tried."], "values": {"mean_surface_energy_J_per_m2": 0.98, "work_function_eV": [3.25, 3.34], "mean_tensile_surface_stress_averaged_over_directions_N_per_m": 2.0, "outer_atoms_move_out_from_slab_middle_A": [{"La": -0.56}, {"La": -0.31}]}, "structure": {"cell": {"a": 4.527, "c": 25.134}, "sites": [["La", "4e", 0, 0, 0.1469], ["Zn", "2a", 0, 0, 0], ["Ga", "4d", 0, 0.5, 0.25], ["Ga", "4e", 0, 0, 0.3011], ["Ga", "4e", 0, 0, 0.3986], ["Ga", "8g", 0, 0.5, 0.0515]], "relaxed_in": "r²SCAN", "starting_structure": "a guess, made by putting other elements into another crystal's structure, and relaxing or resizing it with learned potentials", "slab": {"atoms": 26, "thickness_A": 12.6, "surface_cell": {"a": 4.53, "b": 9.05, "gamma": 90.0}}}, "ground_state": {"method": "r²SCAN", "program": "dft", "energy_above_hull_meV_per_atom": 8, "magnetic_order": "none"}, "notes_on_the_results": {"notes": ["Another cut of this face gives 1.06 J/m²."]}, "run_times": {"this_property": ["The learned potential PET-OMat, first guess at the structure, which DFT may not use (13 atoms): 6 s on 4 vCPUs (AMD EPYC).", "The learned potential PET-OMat, screening and relaxations of candidate slabs, 4 runs: from 48 s (at most 112 atoms, 1 face) to 6.4 min (at most 112 atoms, 13 faces) on 16 vCPUs, summing to 12 min.", "r²SCAN relaxation in a fixed cell, 4 runs (cell with vacuum): from 41 s (65 atoms, 16 k-points, 4 steps) to 2.4 min (39 atoms, 24 k-points, 6 steps) on 16 vCPUs, summing to 4.8 min.", "r²SCAN single point, 8 runs: from 24 s (26 atoms, 81 k-points, cell with vacuum) to 2.5 min (13 atoms, 1,044 k-points) on 16 vCPUs, summing to 7.3 min.", "Together these used 6.5 vCPU-hours.", "These runs were for 4 cuts of its faces together."]}}